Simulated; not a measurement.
{"material": "PdSi on Ga₂AsSb(001)", "family": "semiconductors under one contact", "design": {"semiconductor": "Ga2AsSb", "face": "(001)", "contact": "PdSi"}, "name": "PdSi on Ga₂AsSb(001)", "semiconductor": "Ga2AsSb", "semiconductor_face": "(001)", "contact": "PdSi", "contact_structure": "MnP type", "contact_space_group": "Pnma", "spin": "none, so any magnetic order is left out", "terminating_element": null, "segregated_element": null, "method": "Periodic cells of alternating semiconductor and contact, each with two interfaces and its own orientation of the contact, which takes the strain. The learned potential PET-MAD chose each cell's endings and arrangement. Our DFT code then relaxed all but the semiconductor's middle in r²SCAN (PAW, 480 eV). A barrier joins r²SCAN's Fermi level to the bulk's HSE06 band edges through the electrostatic potential in that middle, with spin–orbit coupling in the valence edge. It and the interface energy are means of the cell's two interfaces. The interface energy is against the bulk semiconductor and the strained contact, whose strain energy is the learned potential's, at the chemical potentials given, which are in the middle of any range that is left free, and against the pure element for any added atoms. That with no reservoir has each cell at the potentials that favour it least, of those that the two crystals allow with the difference between the two mixed elements held as given. A relaxation has settled once its forces are under 0.12 eV/Å and the next step promises under 0.03 eV, or once they are under 0.35 eV/Å and two steps have gained under 0.03 eV.", "check_against_measurements": {"summary": "The calculated electron barriers were compared with 84 published values, for cleanly laid metals and a few silicides on 16 semiconductors, and their difference between two semiconductors under one contact was 0.42 eV off (root mean square), or 0.38 eV without two partly finished cases. Diamond, SiC, GaN and ZnO were then set aside, as their barriers had been 0.6 to 1.2 eV off in separate checks of changing the contact, and on the other eleven it was 0.30 eV off, against 0.58 eV for predicting none, with barriers that were 0.16 eV too low on average, and nearly 0.4 eV on ZnS, ZnTe and CdTe. The difference between two contacts on one III–V crystal was worse than predicting none, and so was that between two nitrides or other such compounds on Si or Ge. On Ge, counting a later comparison, six of the seven contacts that were calculated under 0.35 eV measure 0.49 to 0.60. The ordered alloys, InAs, GaSb, AlSb, AlP, BP, BAs, BeTe, CdSe, the polar faces of CdS, compound contacts on any of these but Si and Ge, hole barriers, interface energies and the effect of changing the face are unchecked.", "properties": {"electron barrier": {"bar": "missed, with an error in a change of 0.42 eV, against a bar of 0.40 and 1.50 for predicting no change, once two partly finished cases are counted", "least_change_taken_as_resolved": "0.45 eV"}}, "failed": {"a barrier's change between two contacts on one III–V crystal": "an error in a change of 0.22 eV, against a bar of 0.40 and 0.17 for predicting no change", "a barrier's change between two nitrides or other such compounds on Si or Ge": "an error in a change of 0.36 eV, against a bar of 0.40 and 0.26 for predicting no change"}}, "notes": ["arsenic's chemical potential is against its layers as r²SCAN relaxed them, which lie much further apart than in grey arsenic", "every interface is clean and at 0 K; the search lets the outer 3 to 4 Å of each crystal mix, which for a reactive metal can take up most or all of the contact, as that may be only 11 Å thick", "the search is short and can miss the lowest arrangement, and the barriers have no image lowering or band bending", "the k-mesh is shifted to leave out the zone's centre, so states at a band's very edge aren't sampled; a negative barrier means that the Fermi level lies in the band, and its size is rough", "VASP supplied the band edges' small steps from the k-mesh to the true extrema, and the spin–orbit shift", "the two mixed elements' chemical potentials differ as the energies of formation of GaAs and GaSb do, or as nearly as the contact allows", "Ga₂AsSb is an ordered crystal, which stands for the alloy with equal parts", "a parent compound's calculated gap is 0.2 to 0.4 eV too narrow, so this crystal's is probably narrower than the real alloy's"], "caution": "Some of these results are doubtful; see the notes after them.", "electron_barrier_eV": 0.16, "hole_barrier_eV": 0.25, "hse06_band_gap_eV": 0.41, "interface_energy_J_per_m2": 0.58, "interface_energy_with_no_reservoir_J_per_m2": 1.1, "values_are": "means over the cells", "cells_without_a_result": 0, "barrier_standard_error_eV": 0.07, "barrier_standard_error_is": "from the 0.14 eV by which such a contact's cells usually scatter", "chemical_potentials_against_the_elements_eV": {"Ga": -0.2, "As": -0.63, "Sb": -0.2, "Pd": -0.51, "Si": -0.51}, "cells": [{"contact_face": "(100)", "contact_strains_percent": [1.1, -2.2], "area_angstrom2": 104.6, "formula": "As24Ga55Pd53Sb24Si40", "electron_barrier_eV": 0.1, "hole_barrier_eV": 0.31, "interface_energy_J_per_m2": 0.59, "rough_electron_barriers_at_the_semiconductors_upper_and_lower_faces_from_the_field_in_its_middle_eV": [0.21, -0.02], "k_mesh": [4, 2, 1], "largest_force_eV_per_angstrom": 0.047, "relaxation_settled": true, "thickest_mixed_layer_angstrom": 1.1, "contact_atoms": 93, "contact_atoms_over_3.6_angstrom_from_the_semiconductors": 56, "structure_from_the_learned_potential": {"lattice_angstrom": [[4.176, 8.351, 0.0], [-8.351, 8.351, 0.0], [3.428, -0.752, 38.306]], "species": ["Pd", "Pd", "Pd", "Pd", "Pd", "Pd", "Pd", "Pd", "Pd", "Pd", "Si", "Si", "Si", "Si", "Si", "Si", "Si", "Si", "Si", "Si", "Pd", "Pd", "Pd", "Pd", "Pd", "Pd", "Pd", "Pd", "Pd", "Pd", "Ga", "Pd", "Ga", "Ga", "Ga", "Ga", "Ga", "Sb", "Pd", "Sb", "Sb", "Sb", "Sb", "Sb", "Ga", "Ga", "Ga", "Ga", "Ga", "Ga", "As", "As", "As", "As", "As", "As", "Ga", "Ga", "Ga", "Ga", "Ga", "Ga", "Sb", "Sb", "Sb", "Sb", "Sb", "Sb", "Ga", "Ga", "Ga", "Ga", "Ga", "Ga", "As", "As", "As", "As", "As", "As", "Ga", "Ga", "Ga", "Ga", "Ga", "Ga", "Sb", "Sb", "Sb", "Sb", "Sb", "Sb", "Ga", "Ga", "Ga", "Ga", "Ga", "Ga", "As", "As", "As", "As", "As", "As", "Ga", "Ga", "Ga", "Ga", "Ga", "Ga", "Sb", "Sb", "Sb", "Sb", "Sb", "Sb", "Ga", "Ga", "Ga", "Ga", "Ga", "Ga", "As", "As", "As", "As", "As", "As", "Ga", "Ga", "Ga", "Pd", "Ga", "Ga", "Ga", "Ga", "Pd", "Pd", "Pd", "Pd", "Pd", "Pd", "Pd", "Pd", "Pd", "Pd", "Si", "Si", "Si", "Si", "Si", "Si", "Si", "Si", "Si", "Si", "Pd", "Pd", "Pd", "Pd", "Pd", "Pd", "Pd", "Pd", "Pd", "Pd", "Si", "Si", "Si", "Si", "Si", "Si", "Si", "Si", "Si", "Si", "Pd", "Pd", "Pd", "Pd", "Pd", "Pd", "Pd", "Pd", "Pd", "Pd", "Si", "Si", "Si", "Si", "Si", "Si", "Si", "Si", "Si", "Si"], "cartesian_positions_angstrom": [[-1.444, 8.821, -16.322], [-0.562, 5.456, -16.274], [-5.451, 9.494, -16.276], [-3.062, 15.579, -16.282], [0.262, 2.277, -16.265], [1.238, 7.804, -16.252], [-2.24, 12.236, -16.221], [0.382, 11.136, -16.245], [2.102, 4.509, -16.201], [-4.624, 6.114, -16.221], [-3.234, 10.172, -15.301], [-2.426, 6.75, -15.25], [3.46, 8.532, -15.262], [-3.981, 13.577, -15.199], [-1.578, 3.447, -15.083], [-0.044, 9.267, -14.38], [-5.774, 7.692, -14.366], [-0.708, 12.6, -14.298], [-6.744, 11.209, -14.231], [0.92, 5.896, -14.202], [-2.23, 8.624, -13.645], [-1.38, 5.38, -13.608], [-4.908, 9.812, -13.592], [1.809, 8.075, -13.552], [-0.464, 1.873, -13.551], [-5.431, 13.068, -13.465], [-2.854, 11.828, -13.431], [1.0, 11.195, -13.448], [-4.043, 6.336, -13.42], [-3.805, 15.545, -13.446], [-2.206, 13.936, -12.276], [0.657, 4.115, -12.162], [-6.658, 8.858, -11.955], [-2.116, 6.991, -11.715], [2.103, 6.458, -11.688], [-2.02, 10.122, -11.691], [2.122, 9.601, -11.628], [-4.55, 11.329, -11.259], [-4.128, 8.669, -11.189], [-4.368, 6.072, -10.494], [0.101, 2.094, -10.332], [-4.033, 14.791, -10.292], [0.074, 10.467, -10.209], [-0.086, 6.234, -10.225], [-4.18, 12.627, -8.787], [-4.205, 8.376, -8.783], [0.006, 8.353, -8.622], [-0.029, 4.154, -8.618], [0.056, 0.079, -8.595], [-4.151, 4.188, -8.59], [-2.122, 12.499, -7.33], [-6.206, 8.383, -7.282], [-6.239, 12.523, -7.336], [2.108, 8.352, -7.275], [-2.088, 4.177, -7.234], [-2.128, 8.346, -7.328], [-2.097, 10.418, -5.916], [-6.262, 6.26, -5.921], [-6.252, 10.458, -5.904], [2.094, 6.257, -5.912], [2.082, 10.42, -5.884], [-2.094, 6.296, -5.896], [0.0, 10.439, -4.326], [-4.176, 6.264, -4.326], [-4.176, 10.439, -4.326], [-4.176, 14.615, -4.326], [0.0, 2.088, -4.326], [0.0, 6.264, -4.326], [-4.176, 4.176, -2.748], [-4.176, 8.351, -2.748], [-4.176, 12.527, -2.748], [0.0, 0.0, -2.748], [0.0, 4.176, -2.748], [0.0, 8.351, -2.748], [-2.088, 12.527, -1.374], [-6.264, 8.351, -1.374], [-6.264, 12.527, -1.374], [2.088, 8.351, -1.374], [-2.088, 4.176, -1.374], [-2.088, 8.351, -1.374], [-2.088, 10.439, 0.0], [-6.264, 6.264, 0.0], [-6.264, 10.439, 0.0], [2.088, 6.264, 0.0], [2.088, 10.439, 0.0], [-2.088, 6.264, 0.0], [0.0, 10.439, 1.579], [-4.176, 6.264, 1.579], [-4.176, 10.439, 1.579], [-4.176, 14.615, 1.579], [0.0, 2.088, 1.579], [0.0, 6.264, 1.579], [-4.176, 4.176, 3.158], [-4.176, 8.351, 3.158], [-4.176, 12.527, 3.158], [0.0, 0.0, 3.158], [0.0, 4.176, 3.158], [0.0, 8.351, 3.158], [-2.088, 12.527, 4.531], [-6.264, 8.351, 4.531], [-6.264, 12.527, 4.531], [2.088, 8.351, 4.531], [-2.088, 4.176, 4.531], [-2.088, 8.351, 4.531], [-2.074, 10.44, 5.91], [-6.223, 6.265, 5.901], [-6.311, 10.437, 5.929], [2.064, 6.265, 5.89], [2.079, 10.438, 5.908], [-2.066, 6.269, 5.922], [-4.176, 14.566, 7.407], [-4.178, 10.433, 7.456], [-0.058, 2.052, 7.54], [0.02, 6.336, 7.534], [-4.147, 6.259, 7.52], [0.01, 10.408, 7.536], [-0.115, 4.207, 9.038], [-4.103, 8.389, 9.063], [4.139, 8.22, 9.035], [-4.197, 12.518, 9.024], [-0.003, 12.497, 9.098], [-0.001, 8.394, 9.246], [-6.251, 8.319, 10.296], [2.033, 4.091, 10.38], [-2.14, 4.469, 10.468], [-2.095, 8.496, 10.605], [2.15, 8.097, 10.598], [-2.145, 12.593, 10.456], [-6.462, 10.355, 11.695], [-6.028, 6.347, 11.768], [1.354, 6.026, 11.808], [-4.221, 11.699, 12.071], [-2.355, 6.492, 12.104], [-1.9, 10.594, 12.025], [3.62, 8.542, 12.614], [-1.42, 3.501, 12.578], [-2.153, 12.472, 13.846], [0.443, 11.296, 13.652], [-4.413, 6.33, 13.676], [-0.442, 5.664, 13.644], [-5.27, 9.571, 13.76], [1.359, 7.88, 13.71], [0.385, 2.226, 13.698], [2.192, 4.57, 13.754], [-1.27, 8.961, 13.858], [-7.154, 7.172, 13.834], [-4.315, 11.618, 14.532], [-2.677, 4.953, 14.49], [2.224, 9.967, 14.521], [-3.474, 8.307, 14.594], [-5.177, 14.914, 14.577], [-1.112, 10.825, 15.398], [-1.833, 14.151, 15.502], [0.594, 4.078, 15.422], [-6.878, 9.078, 15.442], [-0.25, 7.415, 15.443], [-2.887, 12.077, 16.534], [-3.825, 6.46, 16.462], [-4.679, 9.806, 16.501], [1.988, 8.096, 16.467], [-0.38, 2.028, 16.43], [-3.034, 3.078, 16.448], [-1.203, 5.357, 16.435], [-5.521, 13.103, 16.494], [-2.045, 8.749, 16.541], [-3.71, 15.405, 16.538], [-5.644, 7.757, 17.443], [-6.518, 11.07, 17.412], [1.014, 6.05, 17.408], [0.189, 9.402, 17.426], [-0.634, 12.755, 17.437], [-3.991, 13.59, 18.306], [3.517, 8.564, 18.28], [-1.49, 3.542, 18.257], [-2.298, 6.911, 18.286], [-3.146, 10.269, 18.305], [-4.522, 6.234, 19.248], [-5.375, 9.586, 19.27], [2.134, 4.529, 19.264], [1.3, 7.858, 19.245], [0.48, 11.236, 19.264], [-7.174, 7.293, 19.29], [0.321, 2.258, 19.255], [-0.504, 5.584, 19.253], [-1.325, 8.976, 19.282], [-2.154, 12.314, 19.295], [-3.559, 8.298, 20.242], [-4.363, 11.635, 20.262], [3.128, 6.567, 20.258], [2.28, 9.923, 20.245], [-2.713, 4.927, 20.242], [-1.859, 14.134, 21.108], [-6.894, 9.111, 21.113], [0.619, 4.066, 21.116], [-0.252, 7.405, 21.072], [-1.04, 10.804, 21.114]]}, "structure_relaxed_in_r2scan": {"lattice_angstrom": [[4.176, 8.351, 0.0], [-8.351, 8.351, 0.0], [3.438, -0.756, 38.292]], "species": ["Pd", "Pd", "Pd", "Pd", "Pd", "Pd", "Pd", "Pd", "Pd", "Pd", "Si", "Si", "Si", "Si", "Si", "Si", "Si", "Si", "Si", "Si", "Pd", "Pd", "Pd", "Pd", "Pd", "Pd", "Pd", "Pd", "Pd", "Pd", "Ga", "Pd", "Ga", "Ga", "Ga", "Ga", "Ga", "Sb", "Pd", "Sb", "Sb", "Sb", "Sb", "Sb", "Ga", "Ga", "Ga", "Ga", "Ga", "Ga", "As", "As", "As", "As", "As", "As", "Ga", "Ga", "Ga", "Ga", "Ga", "Ga", "Sb", "Sb", "Sb", "Sb", "Sb", "Sb", "Ga", "Ga", "Ga", "Ga", "Ga", "Ga", "As", "As", "As", "As", "As", "As", "Ga", "Ga", "Ga", "Ga", "Ga", "Ga", "Sb", "Sb", "Sb", "Sb", "Sb", "Sb", "Ga", "Ga", "Ga", "Ga", "Ga", "Ga", "As", "As", "As", "As", "As", "As", "Ga", "Ga", "Ga", "Ga", "Ga", "Ga", "Sb", "Sb", "Sb", "Sb", "Sb", "Sb", "Ga", "Ga", "Ga", "Ga", "Ga", "Ga", "As", "As", "As", "As", "As", "As", "Ga", "Ga", "Ga", "Pd", "Ga", "Ga", "Ga", "Ga", "Pd", "Pd", "Pd", "Pd", "Pd", "Pd", "Pd", "Pd", "Pd", "Pd", "Si", "Si", "Si", "Si", "Si", "Si", "Si", "Si", "Si", "Si", "Pd", "Pd", "Pd", "Pd", "Pd", "Pd", "Pd", "Pd", "Pd", "Pd", "Si", "Si", "Si", "Si", "Si", "Si", "Si", "Si", "Si", "Si", "Pd", "Pd", "Pd", "Pd", "Pd", "Pd", "Pd", "Pd", "Pd", "Pd", "Si", "Si", "Si", "Si", "Si", "Si", "Si", "Si", "Si", "Si"], "cartesian_positions_angstrom": [[-1.438, 8.819, -16.296], [-0.581, 5.463, -16.264], [-5.458, 9.5, -16.254], [-3.064, 15.568, -16.275], [0.247, 2.26, -16.251], [1.248, 7.812, -16.238], [-2.259, 12.227, -16.214], [0.38, 11.158, -16.229], [2.087, 4.51, -16.177], [-4.632, 6.116, -16.195], [-3.23, 10.157, -15.291], [-2.44, 6.752, -15.263], [3.478, 8.511, -15.25], [-3.987, 13.566, -15.181], [-1.569, 3.427, -15.058], [-0.043, 9.231, -14.328], [-5.764, 7.706, -14.368], [-0.721, 12.593, -14.315], [-6.724, 11.186, -14.254], [0.901, 5.886, -14.19], [-2.222, 8.572, -13.613], [-1.406, 5.384, -13.625], [-4.895, 9.802, -13.578], [1.83, 8.032, -13.564], [-0.447, 1.854, -13.513], [-5.454, 13.063, -13.45], [-2.851, 11.824, -13.407], [0.986, 11.202, -13.445], [-4.068, 6.333, -13.418], [-3.774, 15.529, -13.444], [-2.168, 13.908, -12.259], [0.603, 4.125, -12.186], [-6.67, 8.894, -11.982], [-2.115, 6.923, -11.697], [2.079, 6.458, -11.673], [-2.0, 10.107, -11.696], [2.087, 9.574, -11.636], [-4.538, 11.315, -11.248], [-4.108, 8.664, -11.182], [-4.37, 6.095, -10.455], [0.093, 2.107, -10.35], [-4.018, 14.81, -10.318], [0.068, 10.473, -10.188], [-0.078, 6.242, -10.185], [-4.178, 12.653, -8.798], [-4.2, 8.411, -8.769], [0.003, 8.364, -8.596], [-0.047, 4.146, -8.63], [0.06, 0.101, -8.602], [-4.141, 4.193, -8.577], [-2.117, 12.512, -7.332], [-6.21, 8.397, -7.27], [-6.25, 12.523, -7.344], [2.114, 8.344, -7.274], [-2.089, 4.177, -7.217], [-2.133, 8.357, -7.306], [-2.097, 10.431, -5.915], [-6.264, 6.264, -5.924], [-6.252, 10.47, -5.903], [2.097, 6.248, -5.916], [2.082, 10.414, -5.885], [-2.091, 6.294, -5.894], [0.0, 10.439, -4.326], [-4.176, 6.264, -4.326], [-4.176, 10.439, -4.326], [-4.176, 14.615, -4.326], [0.0, 2.088, -4.326], [0.0, 6.264, -4.326], [-4.176, 4.176, -2.748], [-4.176, 8.351, -2.748], [-4.176, 12.527, -2.748], [0.0, 0.0, -2.748], [0.0, 4.176, -2.748], [0.0, 8.351, -2.748], [-2.088, 12.527, -1.374], [-6.264, 8.351, -1.374], [-6.264, 12.527, -1.374], [2.088, 8.351, -1.374], [-2.088, 4.176, -1.374], [-2.088, 8.351, -1.374], [-2.088, 10.439, 0.0], [-6.264, 6.264, 0.0], [-6.264, 10.439, 0.0], [2.088, 6.264, 0.0], [2.088, 10.439, 0.0], [-2.088, 6.264, 0.0], [0.0, 10.439, 1.579], [-4.176, 6.264, 1.579], [-4.176, 10.439, 1.579], [-4.176, 14.615, 1.579], [0.0, 2.088, 1.579], [0.0, 6.264, 1.579], [-4.176, 4.176, 3.158], [-4.176, 8.351, 3.158], [-4.176, 12.527, 3.158], [0.0, 0.0, 3.158], [0.0, 4.176, 3.158], [0.0, 8.351, 3.158], [-2.088, 12.527, 4.531], [-6.264, 8.351, 4.531], [-6.264, 12.527, 4.531], [2.088, 8.351, 4.531], [-2.088, 4.176, 4.531], [-2.088, 8.351, 4.531], [-2.079, 10.439, 5.905], [-6.221, 6.267, 5.905], [-6.305, 10.434, 5.933], [2.061, 6.266, 5.896], [2.074, 10.438, 5.913], [-2.072, 6.263, 5.93], [-4.174, 14.578, 7.405], [-4.174, 10.44, 7.451], [-0.059, 2.044, 7.539], [0.016, 6.328, 7.533], [-4.153, 6.263, 7.524], [-0.006, 10.401, 7.519], [-0.129, 4.193, 9.043], [-4.093, 8.402, 9.066], [4.128, 8.221, 9.057], [-4.216, 12.526, 9.015], [-0.025, 12.485, 9.084], [-0.019, 8.387, 9.232], [-6.236, 8.331, 10.286], [2.042, 4.096, 10.387], [-2.165, 4.438, 10.462], [-2.088, 8.496, 10.604], [2.116, 8.108, 10.615], [-2.174, 12.622, 10.458], [-6.462, 10.347, 11.704], [-6.006, 6.366, 11.769], [1.344, 6.021, 11.803], [-4.167, 11.706, 12.05], [-2.386, 6.451, 12.062], [-1.786, 10.612, 11.981], [3.633, 8.563, 12.583], [-1.412, 3.474, 12.566], [-2.145, 12.474, 13.84], [0.422, 11.258, 13.617], [-4.401, 6.347, 13.672], [-0.443, 5.644, 13.627], [-5.225, 9.65, 13.786], [1.34, 7.883, 13.676], [0.393, 2.224, 13.701], [2.233, 4.558, 13.732], [-1.318, 8.973, 13.854], [-7.158, 7.186, 13.832], [-4.283, 11.662, 14.552], [-2.686, 4.931, 14.452], [2.214, 9.963, 14.532], [-3.511, 8.306, 14.64], [-5.179, 14.926, 14.548], [-1.114, 10.814, 15.401], [-1.833, 14.177, 15.489], [0.618, 4.078, 15.39], [-6.874, 9.1, 15.424], [-0.253, 7.4, 15.409], [-2.863, 12.1, 16.529], [-3.828, 6.447, 16.445], [-4.672, 9.8, 16.502], [1.977, 8.078, 16.428], [-0.374, 2.043, 16.44], [-3.049, 3.052, 16.419], [-1.188, 5.342, 16.407], [-5.524, 13.106, 16.467], [-2.031, 8.731, 16.525], [-3.702, 15.419, 16.522], [-5.637, 7.756, 17.448], [-6.502, 11.076, 17.433], [1.02, 6.036, 17.414], [0.204, 9.38, 17.429], [-0.611, 12.746, 17.458], [-3.985, 13.595, 18.288], [3.523, 8.554, 18.253], [-1.482, 3.533, 18.24], [-2.292, 6.889, 18.263], [-3.124, 10.255, 18.3], [-4.521, 6.238, 19.225], [-5.361, 9.599, 19.256], [2.138, 4.547, 19.251], [1.312, 7.854, 19.236], [0.484, 11.233, 19.237], [-7.163, 7.298, 19.29], [0.325, 2.24, 19.266], [-0.511, 5.582, 19.243], [-1.317, 8.938, 19.268], [-2.154, 12.312, 19.299], [-3.556, 8.296, 20.242], [-4.364, 11.648, 20.265], [3.132, 6.579, 20.262], [2.274, 9.912, 20.243], [-2.717, 4.924, 20.236], [-1.853, 14.136, 21.085], [-6.898, 9.118, 21.093], [0.618, 4.079, 21.088], [-0.249, 7.411, 21.054], [-1.047, 10.802, 21.083]]}}, {"contact_face": "(100)", "contact_strains_percent": [2.6, -3.6], "area_angstrom2": 104.6, "formula": "As24Ga56Pd61Sb24Si50", "electron_barrier_eV": 0.1, "hole_barrier_eV": 0.31, "interface_energy_J_per_m2": 0.58, "rough_electron_barriers_at_the_semiconductors_upper_and_lower_faces_from_the_field_in_its_middle_eV": [0.19, 0.0], "k_mesh": [4, 2, 1], "largest_force_eV_per_angstrom": 0.064, "relaxation_settled": true, "thickest_mixed_layer_angstrom": 0.7, "contact_atoms": 111, "contact_atoms_over_3.6_angstrom_from_the_semiconductors": 75, "structure_from_the_learned_potential": {"lattice_angstrom": [[4.176, 4.176, 0.0], [-12.527, 12.527, 0.0], [-5.238, 4.82, 40.99]], "species": ["Pd", "Pd", "Pd", "Pd", "Pd", "Pd", "Pd", "Pd", "Pd", "Pd", "Si", "Si", "Si", "Si", "Si", "Si", "Si", "Si", "Si", "Si", "Pd", "Pd", "Pd", "Pd", "Pd", "Pd", "Pd", "Pd", "Pd", "Pd", "Ga", "Ga", "Ga", "Ga", "Ga", "Ga", "Pd", "Sb", "Sb", "Sb", "Sb", "Sb", "Sb", "Ga", "Ga", "Ga", "Ga", "Ga", "Ga", "As", "As", "As", "As", "As", "As", "Ga", "Ga", "Ga", "Ga", "Ga", "Ga", "Sb", "Sb", "Sb", "Sb", "Sb", "Sb", "Ga", "Ga", "Ga", "Ga", "Ga", "Ga", "As", "As", "As", "As", "As", "As", "Ga", "Ga", "Ga", "Ga", "Ga", "Ga", "Sb", "Sb", "Sb", "Sb", "Sb", "Sb", "Ga", "Ga", "Ga", "Ga", "Ga", "Ga", "As", "As", "As", "As", "As", "As", "Ga", "Ga", "Ga", "Ga", "Ga", "Ga", "Sb", "Sb", "Sb", "Sb", "Sb", "Sb", "Ga", "Ga", "Ga", "Ga", "Ga", "Ga", "As", "As", "As", "As", "As", "As", "Ga", "Ga", "Ga", "Ga", "Ga", "Ga", "Ga", "Ga", "Pd", "Pd", "Pd", "Pd", "Pd", "Pd", "Pd", "Pd", "Pd", "Pd", "Si", "Si", "Si", "Si", "Si", "Si", "Si", "Si", "Si", "Si", "Pd", "Pd", "Pd", "Pd", "Pd", "Pd", "Pd", "Pd", "Pd", "Pd", "Si", "Si", "Si", "Si", "Si", "Si", "Si", "Si", "Si", "Si", "Pd", "Pd", "Pd", "Pd", "Pd", "Pd", "Pd", "Pd", "Pd", "Pd", "Si", "Si", "Si", "Si", "Si", "Si", "Si", "Si", "Si", "Si", "Pd", "Pd", "Pd", "Pd", "Pd", "Pd", "Pd", "Pd", "Pd", "Pd", "Si", "Si", "Si", "Si", "Si", "Si", "Si", "Si", "Si", "Si"], "cartesian_positions_angstrom": [[-2.765, 4.312, -16.219], [-5.333, 6.895, -16.242], [-1.463, 8.218, -16.202], [-7.813, 9.361, -16.16], [-10.302, 11.886, -16.135], [-8.973, 15.733, -16.146], [-0.344, 1.871, -16.132], [-6.458, 13.214, -16.079], [1.019, 5.678, -16.102], [-4.001, 10.715, -16.095], [-3.092, 6.578, -15.238], [-8.11, 11.634, -15.128], [-10.612, 14.122, -15.098], [-5.59, 9.041, -15.018], [-0.581, 4.044, -14.991], [-2.248, 9.97, -14.37], [-7.225, 14.941, -14.281], [0.269, 7.445, -14.302], [2.696, 5.004, -14.168], [-4.716, 12.451, -14.123], [-2.38, 4.96, -13.54], [-7.307, 9.962, -13.537], [-1.923, 7.784, -13.498], [-9.411, 15.329, -13.43], [-4.751, 7.252, -13.484], [-9.876, 12.48, -13.382], [0.288, 2.302, -13.39], [-6.93, 12.725, -13.3], [-4.407, 10.224, -13.31], [0.509, 5.298, -13.25], [-2.006, 2.878, -12.196], [-6.427, 14.675, -11.814], [-2.005, 9.603, -11.763], [-6.092, 8.552, -11.785], [-10.503, 14.077, -11.551], [-2.056, 6.329, -11.502], [-4.442, 12.744, -11.476], [-8.113, 11.242, -11.227], [-4.302, 10.214, -10.449], [-0.17, 2.117, -10.256], [0.241, 6.252, -10.3], [-8.411, 14.818, -10.14], [-4.245, 6.221, -10.108], [-8.396, 8.433, -8.96], [0.098, 4.202, -8.666], [-8.304, 12.594, -8.743], [0.058, 8.277, -8.592], [-0.074, 0.127, -8.525], [-4.202, 8.334, -8.531], [-6.225, 12.515, -7.389], [-10.407, 12.512, -7.336], [-2.069, 8.337, -7.251], [-6.368, 8.381, -7.353], [2.069, 4.18, -7.175], [-2.018, 4.186, -7.276], [-6.269, 10.451, -5.936], [-10.44, 10.415, -5.937], [-2.086, 6.255, -5.887], [-6.275, 6.291, -5.92], [-10.429, 14.575, -5.89], [2.09, 6.299, -5.876], [-4.176, 10.439, -4.326], [-8.351, 10.439, -4.326], [0.0, 6.264, -4.326], [-4.176, 6.264, -4.326], [-8.351, 14.615, -4.326], [0.0, 2.088, -4.326], [-8.351, 8.351, -2.748], [-8.351, 12.527, -2.748], [-4.176, 4.176, -2.748], [-4.176, 8.351, -2.748], [0.0, 0.0, -2.748], [0.0, 4.176, -2.748], [-6.264, 12.527, -1.374], [-10.439, 12.527, -1.374], [-2.088, 8.351, -1.374], [-6.264, 8.351, -1.374], [2.088, 4.176, -1.374], [-2.088, 4.176, -1.374], [-6.264, 10.439, 0.0], [-10.439, 10.439, 0.0], [-2.088, 6.264, 0.0], [-6.264, 6.264, 0.0], [-10.439, 14.615, 0.0], [2.088, 6.264, 0.0], [-4.176, 10.439, 1.579], [-8.351, 10.439, 1.579], [0.0, 6.264, 1.579], [-4.176, 6.264, 1.579], [-8.351, 14.615, 1.579], [0.0, 2.088, 1.579], [-8.351, 8.351, 3.158], [-8.351, 12.527, 3.158], [-4.176, 4.176, 3.158], [-4.176, 8.351, 3.158], [0.0, 0.0, 3.158], [0.0, 4.176, 3.158], [-6.264, 12.527, 4.531], [-10.439, 12.527, 4.531], [-2.088, 8.351, 4.531], [-6.264, 8.351, 4.531], [2.088, 4.176, 4.531], [-2.088, 4.176, 4.531], [-6.279, 10.439, 5.875], [-10.478, 10.442, 5.898], [-2.083, 6.269, 5.917], [-6.241, 6.26, 5.877], [-10.441, 14.619, 5.952], [2.101, 6.261, 5.943], [-8.377, 10.43, 7.423], [-4.168, 10.43, 7.39], [-4.187, 6.236, 7.498], [-0.006, 6.336, 7.532], [-8.336, 14.601, 7.573], [0.008, 2.044, 7.591], [-4.16, 12.499, 8.951], [-0.037, 4.225, 9.055], [-4.203, 8.375, 8.974], [-8.287, 12.443, 9.077], [-4.207, 4.231, 9.215], [-12.449, 12.473, 9.26], [-6.291, 8.48, 10.307], [-6.18, 12.317, 10.38], [2.021, 4.262, 10.44], [-2.06, 4.313, 10.569], [-10.212, 12.316, 10.66], [-2.254, 8.421, 10.509], [-2.471, 10.639, 11.619], [-2.018, 2.17, 11.766], [-9.869, 10.093, 11.757], [-6.204, 10.377, 12.019], [-1.314, 5.845, 12.487], [-3.831, 8.169, 12.553], [1.198, 3.266, 12.568], [-9.012, 13.54, 12.542], [-8.103, 9.404, 13.532], [-2.948, 4.169, 13.709], [-1.582, 8.019, 13.787], [-4.125, 10.484, 13.576], [-10.533, 11.749, 13.732], [0.836, 5.563, 13.781], [-0.515, 1.791, 13.722], [-6.773, 13.145, 13.775], [-5.45, 6.696, 13.762], [3.357, 3.081, 13.865], [-3.226, 6.362, 14.556], [-5.895, 8.969, 14.463], [-8.322, 11.493, 14.56], [-0.774, 3.955, 14.627], [1.686, 1.422, 14.607], [-5.001, 12.23, 15.256], [0.031, 7.253, 15.508], [-7.495, 14.745, 15.52], [-2.498, 9.709, 15.442], [2.518, 4.75, 15.481], [-7.564, 9.666, 16.378], [-2.212, 7.498, 16.519], [-2.52, 4.687, 16.509], [-4.738, 10.037, 16.371], [-10.036, 12.2, 16.48], [-0.026, 2.185, 16.489], [0.301, 5.029, 16.531], [-7.192, 12.488, 16.488], [-5.033, 7.169, 16.473], [2.799, 2.507, 16.552], [-9.756, 9.966, 17.388], [0.266, -0.033, 17.448], [-2.234, 2.469, 17.456], [-4.76, 4.962, 17.428], [-7.267, 7.463, 17.353], [-6.419, 10.791, 18.223], [-8.908, 13.322, 18.282], [1.101, 3.312, 18.31], [-1.408, 5.815, 18.325], [-3.919, 8.318, 18.262], [-8.031, 9.181, 19.208], [-10.538, 11.688, 19.242], [-0.525, 1.685, 19.27], [-3.036, 4.189, 19.286], [-5.542, 6.689, 19.244], [-6.683, 13.022, 19.246], [3.328, 3.02, 19.295], [0.818, 5.534, 19.301], [-1.697, 8.043, 19.288], [-4.198, 10.535, 19.21], [-8.311, 11.4, 20.208], [1.701, 1.392, 20.238], [-0.807, 3.912, 20.261], [-3.32, 6.417, 20.247], [-5.81, 8.915, 20.201], [-4.972, 12.237, 21.054], [-7.484, 14.747, 21.072], [2.533, 4.738, 21.104], [0.026, 7.252, 21.118], [-2.476, 9.756, 21.085], [-7.518, 9.677, 22.015], [-10.042, 12.207, 22.014], [-0.018, 2.194, 22.06], [-2.517, 4.696, 22.078], [-5.025, 7.199, 22.057], [-7.198, 12.517, 22.036], [2.817, 2.509, 22.077], [0.313, 5.027, 22.098], [-2.205, 7.535, 22.08], [-4.698, 10.021, 22.049], [-9.738, 9.976, 22.994], [0.243, -0.038, 23.041], [-2.237, 2.463, 23.073], [-4.746, 4.986, 23.051], [-7.258, 7.441, 23.036], [-6.412, 10.8, 23.865], [-8.928, 13.335, 23.858], [1.088, 3.294, 23.909], [-1.386, 5.818, 23.91], [-3.919, 8.295, 23.923]]}, "structure_relaxed_in_r2scan": {"lattice_angstrom": [[4.176, 4.176, 0.0], [-12.527, 12.527, 0.0], [-5.259, 4.83, 40.967]], "species": ["Pd", "Pd", "Pd", "Pd", "Pd", "Pd", "Pd", "Pd", "Pd", "Pd", "Si", "Si", "Si", "Si", "Si", "Si", "Si", "Si", "Si", "Si", "Pd", "Pd", "Pd", "Pd", "Pd", "Pd", "Pd", "Pd", "Pd", "Pd", "Ga", "Ga", "Ga", "Ga", "Ga", "Ga", "Pd", "Sb", "Sb", "Sb", "Sb", "Sb", "Sb", "Ga", "Ga", "Ga", "Ga", "Ga", "Ga", "As", "As", "As", "As", "As", "As", "Ga", "Ga", "Ga", "Ga", "Ga", "Ga", "Sb", "Sb", "Sb", "Sb", "Sb", "Sb", "Ga", "Ga", "Ga", "Ga", "Ga", "Ga", "As", "As", "As", "As", "As", "As", "Ga", "Ga", "Ga", "Ga", "Ga", "Ga", "Sb", "Sb", "Sb", "Sb", "Sb", "Sb", "Ga", "Ga", "Ga", "Ga", "Ga", "Ga", "As", "As", "As", "As", "As", "As", "Ga", "Ga", "Ga", "Ga", "Ga", "Ga", "Sb", "Sb", "Sb", "Sb", "Sb", "Sb", "Ga", "Ga", "Ga", "Ga", "Ga", "Ga", "As", "As", "As", "As", "As", "As", "Ga", "Ga", "Ga", "Ga", "Ga", "Ga", "Ga", "Ga", "Pd", "Pd", "Pd", "Pd", "Pd", "Pd", "Pd", "Pd", "Pd", "Pd", "Si", "Si", "Si", "Si", "Si", "Si", "Si", "Si", "Si", "Si", "Pd", "Pd", "Pd", "Pd", "Pd", "Pd", "Pd", "Pd", "Pd", "Pd", "Si", "Si", "Si", "Si", "Si", "Si", "Si", "Si", "Si", "Si", "Pd", "Pd", "Pd", "Pd", "Pd", "Pd", "Pd", "Pd", "Pd", "Pd", "Si", "Si", "Si", "Si", "Si", "Si", "Si", "Si", "Si", "Si", "Pd", "Pd", "Pd", "Pd", "Pd", "Pd", "Pd", "Pd", "Pd", "Pd", "Si", "Si", "Si", "Si", "Si", "Si", "Si", "Si", "Si", "Si"], "cartesian_positions_angstrom": [[-2.726, 4.322, -16.208], [-5.314, 6.9, -16.223], [-1.454, 8.202, -16.187], [-7.791, 9.368, -16.168], [-10.283, 11.879, -16.119], [-8.972, 15.724, -16.131], [-0.308, 1.883, -16.145], [-6.445, 13.187, -16.061], [1.038, 5.672, -16.105], [-3.98, 10.725, -16.082], [-3.097, 6.565, -15.201], [-8.105, 11.61, -15.096], [-10.603, 14.1, -15.082], [-5.564, 9.053, -15.023], [-0.571, 4.026, -14.982], [-2.222, 9.973, -14.359], [-7.215, 14.921, -14.252], [0.283, 7.425, -14.293], [2.729, 4.984, -14.227], [-4.71, 12.444, -14.147], [-2.354, 4.926, -13.531], [-7.3, 9.921, -13.536], [-1.912, 7.767, -13.501], [-9.421, 15.33, -13.436], [-4.766, 7.293, -13.47], [-9.906, 12.484, -13.332], [0.28, 2.275, -13.398], [-6.921, 12.684, -13.29], [-4.38, 10.219, -13.302], [0.574, 5.244, -13.295], [-2.045, 2.861, -12.145], [-6.44, 14.612, -11.791], [-2.008, 9.568, -11.764], [-6.115, 8.568, -11.751], [-10.528, 14.161, -11.538], [-2.038, 6.309, -11.511], [-4.464, 12.718, -11.452], [-8.147, 11.234, -11.234], [-4.312, 10.196, -10.467], [-0.184, 2.161, -10.231], [0.223, 6.261, -10.252], [-8.426, 14.795, -10.115], [-4.248, 6.252, -10.121], [-8.404, 8.392, -8.947], [0.093, 4.211, -8.629], [-8.3, 12.588, -8.735], [0.055, 8.299, -8.589], [-0.096, 0.135, -8.54], [-4.215, 8.348, -8.518], [-6.223, 12.513, -7.369], [-10.419, 12.509, -7.344], [-2.073, 8.348, -7.253], [-6.383, 8.392, -7.343], [2.069, 4.179, -7.158], [-2.023, 4.199, -7.259], [-6.27, 10.449, -5.927], [-10.444, 10.425, -5.94], [-2.088, 6.265, -5.883], [-6.274, 6.29, -5.92], [-10.425, 14.566, -5.892], [2.088, 6.303, -5.872], [-4.176, 10.439, -4.326], [-8.351, 10.439, -4.326], [0.0, 6.264, -4.326], [-4.176, 6.264, -4.326], [-8.351, 14.615, -4.326], [0.0, 2.088, -4.326], [-8.351, 8.351, -2.748], [-8.351, 12.527, -2.748], [-4.176, 4.176, -2.748], [-4.176, 8.351, -2.748], [0.0, 0.0, -2.748], [0.0, 4.176, -2.748], [-6.264, 12.527, -1.374], [-10.439, 12.527, -1.374], [-2.088, 8.351, -1.374], [-6.264, 8.351, -1.374], [2.088, 4.176, -1.374], [-2.088, 4.176, -1.374], [-6.264, 10.439, 0.0], [-10.439, 10.439, 0.0], [-2.088, 6.264, 0.0], [-6.264, 6.264, 0.0], [-10.439, 14.615, 0.0], [2.088, 6.264, 0.0], [-4.176, 10.439, 1.579], [-8.351, 10.439, 1.579], [0.0, 6.264, 1.579], [-4.176, 6.264, 1.579], [-8.351, 14.615, 1.579], [0.0, 2.088, 1.579], [-8.351, 8.351, 3.158], [-8.351, 12.527, 3.158], [-4.176, 4.176, 3.158], [-4.176, 8.351, 3.158], [0.0, 0.0, 3.158], [0.0, 4.176, 3.158], [-6.264, 12.527, 4.531], [-10.439, 12.527, 4.531], [-2.088, 8.351, 4.531], [-6.264, 8.351, 4.531], [2.088, 4.176, 4.531], [-2.088, 4.176, 4.531], [-6.28, 10.435, 5.887], [-10.478, 10.444, 5.9], [-2.085, 6.265, 5.922], [-6.247, 6.258, 5.884], [-10.444, 14.618, 5.965], [2.102, 6.256, 5.95], [-8.385, 10.431, 7.431], [-4.168, 10.416, 7.407], [-4.189, 6.217, 7.493], [-0.009, 6.327, 7.526], [-8.335, 14.589, 7.573], [0.004, 2.032, 7.599], [-4.204, 12.496, 8.959], [-0.049, 4.22, 9.056], [-4.206, 8.342, 8.99], [-8.294, 12.438, 9.102], [-4.214, 4.21, 9.215], [-12.46, 12.451, 9.263], [-6.32, 8.471, 10.276], [-6.204, 12.296, 10.429], [2.007, 4.293, 10.444], [-2.078, 4.349, 10.578], [-10.24, 12.319, 10.676], [-2.239, 8.447, 10.538], [-2.435, 10.65, 11.631], [-1.962, 2.201, 11.774], [-9.821, 10.094, 11.771], [-6.186, 10.308, 12.011], [-1.272, 5.819, 12.511], [-3.939, 8.165, 12.517], [1.175, 3.193, 12.509], [-9.049, 13.571, 12.536], [-8.083, 9.402, 13.55], [-2.962, 4.143, 13.693], [-1.618, 8.037, 13.705], [-4.116, 10.455, 13.57], [-10.558, 11.764, 13.705], [0.877, 5.5, 13.766], [-0.484, 1.786, 13.736], [-6.778, 13.158, 13.754], [-5.438, 6.685, 13.78], [3.323, 3.096, 13.849], [-3.214, 6.364, 14.536], [-5.891, 8.959, 14.477], [-8.323, 11.507, 14.526], [-0.769, 3.956, 14.61], [1.705, 1.435, 14.622], [-4.993, 12.213, 15.227], [-0.001, 7.251, 15.43], [-7.493, 14.74, 15.47], [-2.507, 9.694, 15.425], [2.536, 4.745, 15.481], [-7.578, 9.67, 16.368], [-2.197, 7.498, 16.496], [-2.521, 4.688, 16.46], [-4.726, 10.051, 16.371], [-10.03, 12.191, 16.45], [-0.022, 2.205, 16.476], [0.311, 5.07, 16.512], [-7.172, 12.498, 16.465], [-5.04, 7.164, 16.454], [2.843, 2.514, 16.545], [-9.751, 9.972, 17.386], [0.288, -0.015, 17.455], [-2.226, 2.494, 17.464], [-4.752, 4.968, 17.419], [-7.26, 7.48, 17.355], [-6.404, 10.807, 18.196], [-8.89, 13.326, 18.254], [1.12, 3.331, 18.274], [-1.405, 5.831, 18.293], [-3.914, 8.342, 18.203], [-8.017, 9.196, 19.176], [-10.53, 11.709, 19.232], [-0.502, 1.693, 19.243], [-3.04, 4.21, 19.248], [-5.52, 6.708, 19.212], [-6.676, 13.024, 19.242], [3.33, 3.017, 19.29], [0.814, 5.538, 19.286], [-1.721, 8.057, 19.288], [-4.19, 10.532, 19.21], [-8.315, 11.403, 20.216], [1.709, 1.39, 20.236], [-0.821, 3.912, 20.26], [-3.317, 6.411, 20.251], [-5.818, 8.917, 20.216], [-4.976, 12.239, 21.011], [-7.489, 14.75, 21.042], [2.526, 4.736, 21.064], [0.03, 7.246, 21.065], [-2.48, 9.762, 21.052], [-7.532, 9.689, 22.003], [-10.034, 12.202, 22.007], [-0.023, 2.19, 22.034], [-2.523, 4.689, 22.07], [-5.024, 7.195, 22.024], [-7.185, 12.539, 22.043], [2.828, 2.519, 22.071], [0.316, 5.045, 22.098], [-2.173, 7.541, 22.078], [-4.695, 10.036, 22.051], [-9.729, 9.996, 23.014], [0.256, -0.03, 23.027], [-2.228, 2.469, 23.075], [-4.733, 4.999, 23.058], [-7.25, 7.461, 23.016], [-6.405, 10.819, 23.837], [-8.933, 13.356, 23.848], [1.103, 3.301, 23.871], [-1.382, 5.816, 23.898], [-3.908, 8.313, 23.87]]}}, {"contact_face": "(001)", "contact_strains_percent": [5.8, 2.6], "area_angstrom2": 104.6, "formula": "As24Ga56Pd60Sb24Si50", "electron_barrier_eV": 0.23, "hole_barrier_eV": 0.18, "interface_energy_J_per_m2": 0.47, "rough_electron_barriers_at_the_semiconductors_upper_and_lower_faces_from_the_field_in_its_middle_eV": [0.18, 0.28], "k_mesh": [4, 2, 1], "largest_force_eV_per_angstrom": 0.068, "relaxation_settled": true, "thickest_mixed_layer_angstrom": 0.0, "contact_atoms": 110, "contact_atoms_over_3.6_angstrom_from_the_semiconductors": 72, "structure_from_the_learned_potential": {"lattice_angstrom": [[4.176, 4.176, 0.0], [-12.527, 12.527, 0.0], [-1.018, 4.645, 41.693]], "species": ["Pd", "Pd", "Pd", "Pd", "Pd", "Si", "Si", "Si", "Si", "Si", "Si", "Si", "Si", "Si", "Si", "Pd", "Pd", "Pd", "Pd", "Pd", "Pd", "Pd", "Pd", "Pd", "Pd", "Ga", "Ga", "Ga", "Ga", "Ga", "Ga", "Ga", "Sb", "Sb", "Sb", "Sb", "Sb", "Sb", "Ga", "Ga", "Ga", "Ga", "Ga", "Ga", "As", "As", "As", "As", "As", "As", "Ga", "Ga", "Ga", "Ga", "Ga", "Ga", "Sb", "Sb", "Sb", "Sb", "Sb", "Sb", "Ga", "Ga", "Ga", "Ga", "Ga", "Ga", "As", "As", "As", "As", "As", "As", "Ga", "Ga", "Ga", "Ga", "Ga", "Ga", "Sb", "Sb", "Sb", "Sb", "Sb", "Sb", "Ga", "Ga", "Ga", "Ga", "Ga", "Ga", "As", "As", "As", "As", "As", "As", "Ga", "Ga", "Ga", "Ga", "Ga", "Ga", "Sb", "Sb", "Sb", "Sb", "Sb", "Sb", "Ga", "Ga", "Ga", "Ga", "Ga", "Ga", "As", "As", "As", "As", "As", "As", "Ga", "Ga", "Ga", "Ga", "Ga", "Ga", "Ga", "Pd", "Pd", "Pd", "Pd", "Pd", "Pd", "Pd", "Pd", "Pd", "Pd", "Si", "Si", "Si", "Si", "Si", "Si", "Si", "Si", "Si", "Si", "Pd", "Pd", "Pd", "Pd", "Pd", "Pd", "Pd", "Pd", "Pd", "Pd", "Si", "Si", "Si", "Si", "Si", "Si", "Si", "Si", "Si", "Si", "Pd", "Pd", "Pd", "Pd", "Pd", "Pd", "Pd", "Pd", "Pd", "Pd", "Si", "Si", "Si", "Si", "Si", "Si", "Si", "Si", "Si", "Si", "Pd", "Pd", "Pd", "Pd", "Pd", "Pd", "Pd", "Pd", "Pd", "Pd", "Si", "Si", "Si", "Si", "Si", "Si", "Si", "Si", "Si", "Si", "Pd", "Pd", "Pd", "Pd", "Pd"], "cartesian_positions_angstrom": [[-5.752, 12.322, -16.17], [-8.104, 14.706, -16.154], [-0.67, 7.277, -16.121], [1.766, 4.746, -16.157], [-3.174, 9.727, -16.078], [-5.779, 9.707, -15.427], [-0.764, 4.678, -15.399], [1.706, 2.131, -15.394], [-8.308, 12.133, -15.337], [-3.325, 7.131, -15.255], [-1.107, 1.8, -14.545], [-8.559, 9.394, -14.503], [-6.139, 6.825, -14.363], [-11.047, 11.889, -14.353], [-3.555, 4.433, -14.298], [3.17, 3.463, -14.04], [-4.478, 11.122, -13.988], [0.566, 6.1, -13.921], [-1.856, 8.461, -13.855], [-6.907, 13.527, -13.896], [-6.518, 8.952, -13.255], [-1.423, 3.778, -13.203], [0.85, 1.479, -13.19], [-9.009, 11.335, -13.091], [-4.153, 6.519, -12.993], [-9.148, 13.894, -12.629], [-3.954, 9.092, -12.569], [1.233, 3.942, -12.523], [-1.637, 6.296, -12.512], [-6.29, 11.51, -12.281], [1.694, 6.243, -11.498], [-6.223, 13.956, -11.447], [-0.014, 2.118, -10.508], [-8.049, 10.491, -10.41], [-4.657, 6.299, -10.303], [-3.409, 10.373, -10.211], [-8.406, 14.624, -10.161], [-0.476, 6.358, -10.065], [-8.215, 8.351, -8.745], [-4.108, 8.34, -8.653], [-0.074, 4.142, -8.734], [0.003, 0.098, -8.698], [-8.341, 12.502, -8.677], [-4.269, 4.283, -8.591], [-6.195, 12.524, -7.367], [-10.435, 12.514, -7.304], [-2.113, 8.335, -7.173], [-6.202, 8.413, -7.274], [2.05, 4.189, -7.349], [-2.128, 4.15, -7.296], [-6.25, 10.484, -5.909], [-10.435, 10.424, -5.932], [-2.083, 6.222, -5.886], [-6.269, 6.299, -5.893], [-10.436, 14.625, -5.935], [2.066, 6.246, -5.92], [-4.176, 10.439, -4.326], [-8.351, 10.439, -4.326], [0.0, 6.264, -4.326], [-4.176, 6.264, -4.326], [-8.351, 14.615, -4.326], [0.0, 2.088, -4.326], [-8.351, 8.351, -2.748], [-8.351, 12.527, -2.748], [-4.176, 4.176, -2.748], [-4.176, 8.351, -2.748], [0.0, 0.0, -2.748], [0.0, 4.176, -2.748], [-6.264, 12.527, -1.374], [-10.439, 12.527, -1.374], [-2.088, 8.351, -1.374], [-6.264, 8.351, -1.374], [2.088, 4.176, -1.374], [-2.088, 4.176, -1.374], [-6.264, 10.439, 0.0], [-10.439, 10.439, 0.0], [-2.088, 6.264, 0.0], [-6.264, 6.264, 0.0], [-10.439, 14.615, 0.0], [2.088, 6.264, 0.0], [-4.176, 10.439, 1.579], [-8.351, 10.439, 1.579], [0.0, 6.264, 1.579], [-4.176, 6.264, 1.579], [-8.351, 14.615, 1.579], [0.0, 2.088, 1.579], [-8.351, 8.351, 3.158], [-8.351, 12.527, 3.158], [-4.176, 4.176, 3.158], [-4.176, 8.351, 3.158], [0.0, 0.0, 3.158], [0.0, 4.176, 3.158], [-6.264, 12.527, 4.531], [-10.439, 12.527, 4.531], [-2.088, 8.351, 4.531], [-6.264, 8.351, 4.531], [2.088, 4.176, 4.531], [-2.088, 4.176, 4.531], [-6.284, 10.437, 5.919], [-10.45, 10.446, 5.906], [-2.098, 6.261, 5.912], [-6.245, 6.275, 5.914], [-10.452, 14.606, 5.911], [2.114, 6.263, 5.909], [0.013, 6.278, 7.46], [-4.167, 10.445, 7.472], [-8.387, 10.508, 7.502], [-8.366, 14.592, 7.499], [0.012, 2.014, 7.524], [-4.168, 6.279, 7.539], [0.031, 4.177, 8.989], [-4.272, 12.558, 9.002], [-0.039, 8.33, 9.095], [-4.109, 8.396, 9.114], [-8.311, 16.612, 9.165], [-8.37, 12.574, 9.169], [-6.335, 8.467, 10.266], [-2.042, 4.082, 10.295], [-6.264, 12.491, 10.486], [2.02, 3.988, 10.515], [-2.048, 8.355, 10.651], [-10.458, 12.56, 10.641], [-1.406, 2.009, 11.396], [-6.314, 6.446, 11.598], [-9.986, 10.411, 11.756], [1.147, 2.06, 12.053], [-6.471, 9.828, 12.339], [-1.382, 4.808, 12.586], [-3.774, 7.347, 12.632], [1.241, 4.801, 13.066], [-1.268, 7.318, 13.101], [-6.25, 12.237, 13.074], [-8.966, 14.862, 13.164], [-3.995, 9.893, 13.267], [-10.983, 12.601, 13.742], [-8.52, 10.22, 13.77], [-0.802, 2.587, 13.811], [-5.992, 7.591, 13.893], [-3.497, 5.192, 13.926], [0.789, 6.827, 14.31], [-6.88, 14.3, 14.336], [-4.296, 11.986, 14.39], [-1.858, 9.297, 14.44], [3.25, 4.307, 14.403], [-7.105, 11.575, 15.25], [-2.049, 6.537, 15.296], [0.505, 4.033, 15.294], [-9.646, 13.948, 15.257], [-4.643, 8.971, 15.439], [-2.106, 3.875, 16.021], [-9.717, 11.434, 16.015], [-7.2, 9.013, 16.046], [0.385, 1.387, 16.049], [-4.715, 6.436, 16.121], [-2.587, 8.495, 16.713], [-5.102, 11.068, 16.678], [-7.637, 13.542, 16.653], [2.479, 3.451, 16.668], [-0.063, 6.018, 16.647], [-6.688, 6.999, 17.409], [-9.193, 9.484, 17.397], [-11.649, 11.948, 17.412], [-1.611, 1.921, 17.379], [-4.098, 4.433, 17.386], [-3.912, 7.188, 18.342], [-6.415, 9.732, 18.307], [-8.932, 12.187, 18.274], [1.127, 2.158, 18.306], [-1.382, 4.691, 18.274], [-3.819, 9.82, 18.98], [-6.342, 12.329, 18.981], [-8.804, 14.789, 18.989], [1.218, 4.783, 18.952], [-1.27, 7.286, 18.98], [-5.911, 7.744, 19.683], [-8.401, 10.227, 19.678], [-10.877, 12.703, 19.688], [-0.87, 2.706, 19.655], [-3.352, 5.199, 19.682], [-1.825, 9.274, 20.346], [-4.354, 11.793, 20.368], [-6.838, 14.281, 20.392], [3.193, 4.259, 20.336], [0.694, 6.753, 20.36], [-4.57, 9.062, 21.267], [-7.055, 11.551, 21.276], [-9.55, 14.047, 21.28], [0.461, 4.039, 21.244], [-2.039, 6.552, 21.277], [-4.679, 6.436, 21.932], [-7.192, 8.952, 21.96], [-9.659, 11.419, 21.968], [0.348, 1.426, 21.912], [-2.144, 3.905, 21.946], [-2.599, 8.548, 22.648], [-5.08, 11.03, 22.666], [-7.578, 13.51, 22.676], [2.447, 3.534, 22.627], [-0.059, 5.991, 22.651], [-6.652, 6.969, 23.348], [-9.155, 9.447, 23.368], [-11.654, 11.973, 23.295], [-1.626, 1.933, 23.327], [-4.146, 4.443, 23.286], [-3.927, 7.216, 24.216], [-6.408, 9.694, 24.246], [-8.92, 12.184, 24.27], [1.13, 2.2, 24.165], [-1.388, 4.644, 24.249], [-3.806, 9.834, 25.011], [-6.294, 12.293, 24.998], [-8.808, 14.829, 24.922], [1.236, 4.787, 24.975], [-1.301, 7.301, 24.915]]}, "structure_relaxed_in_r2scan": {"lattice_angstrom": [[4.176, 4.176, 0.0], [-12.527, 12.527, 0.0], [-1.02, 4.639, 41.527]], "species": ["Pd", "Pd", "Pd", "Pd", "Pd", "Si", "Si", "Si", "Si", "Si", "Si", "Si", "Si", "Si", "Si", "Pd", "Pd", "Pd", "Pd", "Pd", "Pd", "Pd", "Pd", "Pd", "Pd", "Ga", "Ga", "Ga", "Ga", "Ga", "Ga", "Ga", "Sb", "Sb", "Sb", "Sb", "Sb", "Sb", "Ga", "Ga", "Ga", "Ga", "Ga", "Ga", "As", "As", "As", "As", "As", "As", "Ga", "Ga", "Ga", "Ga", "Ga", "Ga", "Sb", "Sb", "Sb", "Sb", "Sb", "Sb", "Ga", "Ga", "Ga", "Ga", "Ga", "Ga", "As", "As", "As", "As", "As", "As", "Ga", "Ga", "Ga", "Ga", "Ga", "Ga", "Sb", "Sb", "Sb", "Sb", "Sb", "Sb", "Ga", "Ga", "Ga", "Ga", "Ga", "Ga", "As", "As", "As", "As", "As", "As", "Ga", "Ga", "Ga", "Ga", "Ga", "Ga", "Sb", "Sb", "Sb", "Sb", "Sb", "Sb", "Ga", "Ga", "Ga", "Ga", "Ga", "Ga", "As", "As", "As", "As", "As", "As", "Ga", "Ga", "Ga", "Ga", "Ga", "Ga", "Ga", "Pd", "Pd", "Pd", "Pd", "Pd", "Pd", "Pd", "Pd", "Pd", "Pd", "Si", "Si", "Si", "Si", "Si", "Si", "Si", "Si", "Si", "Si", "Pd", "Pd", "Pd", "Pd", "Pd", "Pd", "Pd", "Pd", "Pd", "Pd", "Si", "Si", "Si", "Si", "Si", "Si", "Si", "Si", "Si", "Si", "Pd", "Pd", "Pd", "Pd", "Pd", "Pd", "Pd", "Pd", "Pd", "Pd", "Si", "Si", "Si", "Si", "Si", "Si", "Si", "Si", "Si", "Si", "Pd", "Pd", "Pd", "Pd", "Pd", "Pd", "Pd", "Pd", "Pd", "Pd", "Si", "Si", "Si", "Si", "Si", "Si", "Si", "Si", "Si", "Si", "Pd", "Pd", "Pd", "Pd", "Pd"], "cartesian_positions_angstrom": [[-5.739, 12.302, -16.114], [-8.119, 14.721, -16.167], [-0.66, 7.285, -16.068], [1.772, 4.732, -16.105], [-3.175, 9.724, -16.028], [-5.774, 9.712, -15.346], [-0.726, 4.676, -15.31], [1.725, 2.149, -15.358], [-8.28, 12.145, -15.275], [-3.304, 7.153, -15.205], [-1.105, 1.742, -14.436], [-8.584, 9.385, -14.416], [-6.132, 6.837, -14.287], [-11.042, 11.876, -14.336], [-3.569, 4.424, -14.223], [3.218, 3.416, -14.015], [-4.438, 11.098, -13.939], [0.564, 6.101, -13.854], [-1.862, 8.467, -13.801], [-6.949, 13.584, -13.88], [-6.522, 8.98, -13.185], [-1.44, 3.768, -13.148], [0.908, 1.43, -13.155], [-9.029, 11.353, -13.052], [-4.12, 6.519, -12.96], [-9.165, 13.87, -12.564], [-3.985, 9.072, -12.508], [1.313, 3.89, -12.466], [-1.638, 6.282, -12.485], [-6.272, 11.519, -12.271], [1.674, 6.165, -11.482], [-6.139, 13.899, -11.435], [-0.037, 2.136, -10.529], [-7.977, 10.48, -10.406], [-4.675, 6.294, -10.266], [-3.381, 10.342, -10.176], [-8.322, 14.615, -10.165], [-0.487, 6.389, -10.054], [-8.232, 8.329, -8.758], [-4.12, 8.329, -8.617], [-0.076, 4.149, -8.753], [-0.011, 0.097, -8.725], [-8.337, 12.484, -8.676], [-4.284, 4.292, -8.556], [-6.194, 12.527, -7.356], [-10.443, 12.527, -7.315], [-2.123, 8.329, -7.139], [-6.222, 8.418, -7.261], [2.047, 4.193, -7.36], [-2.128, 4.143, -7.298], [-6.252, 10.49, -5.905], [-10.436, 10.434, -5.936], [-2.079, 6.204, -5.88], [-6.275, 6.303, -5.889], [-10.435, 14.629, -5.941], [2.07, 6.243, -5.921], [-4.176, 10.439, -4.326], [-8.351, 10.439, -4.326], [0.0, 6.264, -4.326], [-4.176, 6.264, -4.326], [-8.351, 14.615, -4.326], [0.0, 2.088, -4.326], [-8.351, 8.351, -2.748], [-8.351, 12.527, -2.748], [-4.176, 4.176, -2.748], [-4.176, 8.351, -2.748], [0.0, 0.0, -2.748], [0.0, 4.176, -2.748], [-6.264, 12.527, -1.374], [-10.439, 12.527, -1.374], [-2.088, 8.351, -1.374], [-6.264, 8.351, -1.374], [2.088, 4.176, -1.374], [-2.088, 4.176, -1.374], [-6.264, 10.439, 0.0], [-10.439, 10.439, 0.0], [-2.088, 6.264, 0.0], [-6.264, 6.264, 0.0], [-10.439, 14.615, 0.0], [2.088, 6.264, 0.0], [-4.176, 10.439, 1.579], [-8.351, 10.439, 1.579], [0.0, 6.264, 1.579], [-4.176, 6.264, 1.579], [-8.351, 14.615, 1.579], [0.0, 2.088, 1.579], [-8.351, 8.351, 3.158], [-8.351, 12.527, 3.158], [-4.176, 4.176, 3.158], [-4.176, 8.351, 3.158], [0.0, 0.0, 3.158], [0.0, 4.176, 3.158], [-6.264, 12.527, 4.531], [-10.439, 12.527, 4.531], [-2.088, 8.351, 4.531], [-6.264, 8.351, 4.531], [2.088, 4.176, 4.531], [-2.088, 4.176, 4.531], [-6.297, 10.44, 5.919], [-10.48, 10.449, 5.908], [-2.114, 6.26, 5.928], [-6.246, 6.271, 5.91], [-10.464, 14.61, 5.927], [2.089, 6.261, 5.927], [-0.021, 6.294, 7.503], [-4.176, 10.456, 7.452], [-8.419, 10.543, 7.487], [-8.384, 14.621, 7.534], [-0.008, 2.006, 7.542], [-4.194, 6.285, 7.568], [-0.032, 4.166, 9.01], [-4.305, 12.583, 8.955], [-0.09, 8.35, 9.161], [-4.166, 8.431, 9.117], [-8.33, 16.633, 9.244], [-8.387, 12.588, 9.195], [-6.402, 8.545, 10.233], [-2.092, 4.04, 10.374], [-6.277, 12.406, 10.45], [1.958, 3.941, 10.519], [-2.164, 8.423, 10.692], [-10.452, 12.491, 10.731], [-1.371, 1.944, 11.383], [-6.076, 6.542, 11.542], [-9.816, 10.292, 11.66], [1.111, 2.069, 12.038], [-6.355, 9.852, 12.336], [-1.349, 4.852, 12.608], [-3.734, 7.004, 12.405], [1.232, 4.769, 13.062], [-1.289, 7.338, 13.156], [-6.244, 12.287, 13.074], [-8.945, 14.828, 13.209], [-3.83, 9.854, 13.188], [-10.941, 12.612, 13.686], [-8.454, 10.188, 13.728], [-0.818, 2.579, 13.817], [-5.905, 7.651, 13.867], [-3.438, 5.124, 14.023], [0.804, 6.81, 14.298], [-6.842, 14.32, 14.34], [-4.227, 11.906, 14.334], [-1.787, 9.335, 14.447], [3.242, 4.311, 14.388], [-7.092, 11.541, 15.233], [-2.066, 6.542, 15.343], [0.492, 4.002, 15.284], [-9.627, 13.925, 15.296], [-4.566, 9.005, 15.357], [-2.06, 3.831, 16.074], [-9.668, 11.437, 15.99], [-7.19, 8.986, 16.04], [0.422, 1.349, 16.038], [-4.683, 6.467, 16.144], [-2.563, 8.526, 16.714], [-5.092, 11.062, 16.625], [-7.576, 13.515, 16.633], [2.481, 3.459, 16.65], [-0.034, 6.01, 16.613], [-6.689, 6.983, 17.384], [-9.185, 9.452, 17.363], [-11.633, 11.897, 17.371], [-1.6, 1.85, 17.35], [-4.1, 4.415, 17.336], [-3.883, 7.237, 18.335], [-6.381, 9.731, 18.28], [-8.898, 12.187, 18.247], [1.16, 2.158, 18.29], [-1.348, 4.709, 18.281], [-3.821, 9.82, 18.964], [-6.32, 12.297, 18.962], [-8.791, 14.762, 18.963], [1.222, 4.758, 18.933], [-1.253, 7.275, 18.958], [-5.907, 7.741, 19.651], [-8.389, 10.211, 19.625], [-10.865, 12.678, 19.626], [-0.854, 2.686, 19.607], [-3.363, 5.214, 19.616], [-1.802, 9.283, 20.282], [-4.322, 11.804, 20.319], [-6.803, 14.28, 20.328], [3.225, 4.255, 20.27], [0.727, 6.761, 20.289], [-4.582, 9.041, 21.242], [-7.06, 11.523, 21.24], [-9.555, 14.015, 21.234], [0.453, 4.008, 21.211], [-2.054, 6.531, 21.23], [-4.666, 6.431, 21.879], [-7.181, 8.953, 21.923], [-9.648, 11.414, 21.916], [0.379, 1.406, 21.846], [-2.154, 3.916, 21.879], [-2.581, 8.55, 22.572], [-5.064, 11.033, 22.605], [-7.562, 13.508, 22.594], [2.476, 3.528, 22.544], [-0.049, 5.994, 22.565], [-6.653, 6.94, 23.269], [-9.167, 9.428, 23.287], [-11.662, 11.942, 23.212], [-1.637, 1.903, 23.201], [-4.164, 4.419, 23.204], [-3.895, 7.215, 24.153], [-6.383, 9.724, 24.196], [-8.894, 12.198, 24.205], [1.166, 2.199, 24.087], [-1.38, 4.682, 24.17], [-3.784, 9.821, 24.957], [-6.3, 12.288, 24.927], [-8.804, 14.816, 24.84], [1.242, 4.768, 24.892], [-1.313, 7.295, 24.838]]}}, {"contact_face": "(010)", "contact_strains_percent": [5.8, -3.6], "area_angstrom2": 69.7, "formula": "As14Ga33Pd35Sb16Si30", "electron_barrier_eV": 0.23, "hole_barrier_eV": 0.18, "interface_energy_J_per_m2": 0.69, "rough_electron_barriers_at_the_semiconductors_upper_and_lower_faces_from_the_field_in_its_middle_eV": [0.36, 0.1], "k_mesh": [4, 4, 1], "largest_force_eV_per_angstrom": 0.083, "relaxation_settled": true, "thickest_mixed_layer_angstrom": 1.4, "contact_atoms": 65, "contact_atoms_over_3.6_angstrom_from_the_semiconductors": 41, "structure_from_the_learned_potential": {"lattice_angstrom": [[8.351, 0.0, 0.0], [0.0, 8.351, 0.0], [-1.962, -0.355, 37.087]], "species": ["Si", "Si", "Pd", "Pd", "Si", "Si", "Pd", "Pd", "Pd", "Pd", "Pd", "Pd", "Si", "Si", "Si", "Si", "Pd", "Pd", "Ga", "Ga", "Ga", "Ga", "Sb", "Sb", "Sb", "Sb", "Ga", "Ga", "Ga", "Ga", "As", "As", "As", "As", "Ga", "Ga", "Ga", "Ga", "Sb", "Sb", "Sb", "Sb", "Ga", "Ga", "Ga", "Ga", "As", "As", "As", "As", "Ga", "Ga", "Ga", "Ga", "Sb", "Sb", "Sb", "Sb", "Ga", "Ga", "Ga", "Ga", "As", "As", "As", "As", "Ga", "Ga", "Ga", "Ga", "Sb", "Sb", "Sb", "Sb", "Ga", "Ga", "Ga", "Ga", "As", "Pd", "As", "Pd", "Ga", "Pd", "Si", "Pd", "Si", "Pd", "Pd", "Si", "Si", "Si", "Si", "Pd", "Pd", "Pd", "Si", "Si", "Pd", "Pd", "Si", "Si", "Pd", "Pd", "Si", "Si", "Si", "Si", "Pd", "Pd", "Pd", "Pd", "Si", "Si", "Pd", "Pd", "Si", "Si", "Pd", "Pd", "Si", "Si", "Si", "Si", "Pd", "Pd", "Pd", "Pd"], "cartesian_positions_angstrom": [[7.246, 2.036, -15.61], [3.068, 6.211, -15.608], [1.326, 1.838, -15.667], [5.501, 6.013, -15.663], [3.623, 2.688, -15.564], [7.798, 6.864, -15.564], [8.012, 4.352, -15.57], [3.836, 0.176, -15.572], [5.443, 1.838, -14.088], [1.265, 6.013, -14.084], [3.819, 4.489, -14.036], [7.995, 0.315, -14.036], [6.22, 4.179, -13.891], [2.043, 8.354, -13.891], [1.564, 3.56, -13.862], [5.738, 7.735, -13.857], [3.856, 0.192, -12.421], [8.032, 4.352, -12.418], [1.995, 1.995, -12.041], [6.186, 6.17, -12.04], [2.19, 6.552, -11.864], [6.348, 2.372, -11.86], [8.34, 6.331, -10.358], [4.15, 2.156, -10.356], [4.238, 6.222, -10.267], [0.048, 2.044, -10.267], [0.036, 4.216, -8.723], [4.213, 0.041, -8.721], [4.16, 4.171, -8.603], [8.335, 8.342, -8.603], [6.259, 8.352, -7.265], [6.29, 4.176, -7.32], [2.114, -0.0, -7.319], [2.08, 4.176, -7.268], [6.262, 6.252, -5.9], [6.266, 2.102, -5.9], [2.091, 6.276, -5.9], [2.086, 2.077, -5.9], [8.351, 6.264, -4.326], [0.0, 2.088, -4.326], [4.176, 6.264, -4.326], [4.176, 2.088, -4.326], [0.0, 0.0, -2.748], [0.0, 4.176, -2.748], [4.176, 0.0, -2.748], [4.176, 4.176, -2.748], [6.264, 8.351, -1.374], [6.264, 4.176, -1.374], [2.088, 0.0, -1.374], [2.088, 4.176, -1.374], [6.264, 6.264, 0.0], [6.264, 2.088, 0.0], [2.088, 6.264, 0.0], [2.088, 2.088, 0.0], [8.351, 6.264, 1.579], [0.0, 2.088, 1.579], [4.176, 6.264, 1.579], [4.176, 2.088, 1.579], [0.0, 0.0, 3.158], [0.0, 4.176, 3.158], [4.176, 0.0, 3.158], [4.176, 4.176, 3.158], [6.264, 8.351, 4.531], [6.264, 4.176, 4.531], [2.088, 0.0, 4.531], [2.088, 4.176, 4.531], [6.309, 6.278, 5.924], [6.35, 2.077, 5.912], [2.021, 6.261, 5.939], [2.09, 2.095, 5.923], [4.244, 1.871, 7.444], [4.188, 6.158, 7.484], [8.358, 2.121, 7.587], [8.303, 6.375, 7.623], [7.83, 4.23, 9.152], [4.591, 4.037, 9.086], [0.163, 0.081, 9.336], [3.894, 7.604, 9.659], [2.028, 3.977, 9.848], [3.548, 1.641, 9.937], [5.875, 6.668, 11.04], [6.182, 4.083, 11.09], [0.982, 5.862, 11.276], [1.861, 8.198, 11.264], [5.393, 1.789, 11.347], [3.527, 5.566, 11.392], [1.648, 2.295, 11.463], [7.75, 1.397, 11.45], [3.535, 1.473, 12.929], [4.464, 3.828, 12.909], [3.74, 7.361, 12.924], [7.918, 3.263, 12.962], [0.133, 7.991, 12.998], [7.611, 5.669, 13.06], [6.028, 8.257, 13.062], [1.967, 3.994, 13.175], [5.223, 1.728, 14.68], [1.044, 5.881, 14.668], [6.083, 4.043, 14.74], [1.914, 8.215, 14.671], [5.826, 6.499, 14.723], [1.66, 2.274, 14.745], [7.676, 1.484, 14.687], [3.514, 5.674, 14.694], [0.178, 7.976, 16.381], [4.341, 3.803, 16.395], [7.941, 3.189, 16.397], [3.767, 7.366, 16.397], [7.694, 5.643, 16.396], [3.511, 1.451, 16.393], [6.088, 8.23, 16.398], [1.916, 4.05, 16.396], [5.221, 1.723, 18.104], [1.044, 5.904, 18.106], [6.086, 4.057, 18.072], [1.911, 8.228, 18.083], [5.833, 6.494, 18.072], [1.655, 2.31, 18.084], [7.674, 1.478, 18.105], [3.495, 5.655, 18.106], [0.191, 7.967, 19.788], [4.371, 3.792, 19.783], [7.933, 3.218, 19.778], [3.757, 7.392, 19.783], [7.67, 5.636, 19.827], [3.497, 1.461, 19.828], [6.093, 8.209, 19.758], [1.918, 4.033, 19.758]]}, "structure_relaxed_in_r2scan": {"lattice_angstrom": [[8.351, 0.0, 0.0], [0.0, 8.351, 0.0], [-1.959, -0.338, 37.124]], "species": ["Si", "Si", "Pd", "Pd", "Si", "Si", "Pd", "Pd", "Pd", "Pd", "Pd", "Pd", "Si", "Si", "Si", "Si", "Pd", "Pd", "Ga", "Ga", "Ga", "Ga", "Sb", "Sb", "Sb", "Sb", "Ga", "Ga", "Ga", "Ga", "As", "As", "As", "As", "Ga", "Ga", "Ga", "Ga", "Sb", "Sb", "Sb", "Sb", "Ga", "Ga", "Ga", "Ga", "As", "As", "As", "As", "Ga", "Ga", "Ga", "Ga", "Sb", "Sb", "Sb", "Sb", "Ga", "Ga", "Ga", "Ga", "As", "As", "As", "As", "Ga", "Ga", "Ga", "Ga", "Sb", "Sb", "Sb", "Sb", "Ga", "Ga", "Ga", "Ga", "As", "Pd", "As", "Pd", "Ga", "Pd", "Si", "Pd", "Si", "Pd", "Pd", "Si", "Si", "Si", "Si", "Pd", "Pd", "Pd", "Si", "Si", "Pd", "Pd", "Si", "Si", "Pd", "Pd", "Si", "Si", "Si", "Si", "Pd", "Pd", "Pd", "Pd", "Si", "Si", "Pd", "Pd", "Si", "Si", "Pd", "Pd", "Si", "Si", "Si", "Si", "Pd", "Pd", "Pd", "Pd"], "cartesian_positions_angstrom": [[7.261, 2.021, -15.605], [3.076, 6.192, -15.61], [1.343, 1.828, -15.666], [5.518, 5.999, -15.661], [3.627, 2.673, -15.552], [7.805, 6.84, -15.564], [8.001, 4.332, -15.536], [3.822, 0.15, -15.517], [5.461, 1.84, -14.095], [1.279, 6.013, -14.085], [3.802, 4.478, -14.05], [7.98, 0.291, -14.06], [6.185, 4.184, -13.857], [2.009, 8.355, -13.856], [1.555, 3.561, -13.838], [5.734, 7.733, -13.839], [3.855, 0.225, -12.439], [8.025, 4.397, -12.433], [2.017, 1.999, -12.029], [6.2, 6.176, -12.026], [2.164, 6.606, -11.848], [6.334, 2.432, -11.852], [8.333, 6.339, -10.338], [4.15, 2.164, -10.341], [4.232, 6.215, -10.276], [0.05, 2.036, -10.277], [0.039, 4.209, -8.747], [4.213, 0.035, -8.745], [4.148, 4.181, -8.612], [8.322, 8.355, -8.611], [6.238, 8.352, -7.272], [6.294, 4.172, -7.322], [2.116, -0.004, -7.321], [2.064, 4.175, -7.272], [6.261, 6.249, -5.914], [6.267, 2.101, -5.912], [2.092, 6.277, -5.912], [2.086, 2.074, -5.913], [8.351, 6.264, -4.326], [0.0, 2.088, -4.326], [4.176, 6.264, -4.326], [4.176, 2.088, -4.326], [0.0, 0.0, -2.748], [0.0, 4.176, -2.748], [4.176, 0.0, -2.748], [4.176, 4.176, -2.748], [6.264, 8.351, -1.374], [6.264, 4.176, -1.374], [2.088, 0.0, -1.374], [2.088, 4.176, -1.374], [6.264, 6.264, 0.0], [6.264, 2.088, 0.0], [2.088, 6.264, 0.0], [2.088, 2.088, 0.0], [8.351, 6.264, 1.579], [0.0, 2.088, 1.579], [4.176, 6.264, 1.579], [4.176, 2.088, 1.579], [0.0, 0.0, 3.158], [0.0, 4.176, 3.158], [4.176, 0.0, 3.158], [4.176, 4.176, 3.158], [6.264, 8.351, 4.531], [6.264, 4.176, 4.531], [2.088, 0.0, 4.531], [2.088, 4.176, 4.531], [6.285, 6.311, 5.924], [6.352, 2.061, 5.896], [2.024, 6.242, 5.946], [2.115, 2.107, 5.932], [4.252, 1.757, 7.414], [4.171, 6.179, 7.46], [8.374, 2.086, 7.537], [8.295, 6.336, 7.6], [7.823, 4.17, 9.121], [4.637, 4.013, 8.997], [0.218, 0.069, 9.294], [3.881, 7.629, 9.616], [2.052, 4.022, 9.809], [3.538, 1.669, 9.934], [5.848, 6.644, 10.973], [6.192, 4.067, 11.067], [1.04, 5.838, 11.338], [1.844, 8.203, 11.253], [5.4, 1.785, 11.333], [3.556, 5.559, 11.428], [1.65, 2.328, 11.432], [7.759, 1.43, 11.421], [3.536, 1.488, 12.925], [4.49, 3.837, 12.924], [3.714, 7.378, 12.93], [7.917, 3.289, 12.928], [0.118, 8.007, 12.974], [7.609, 5.679, 13.062], [6.004, 8.262, 13.007], [1.974, 3.99, 13.172], [5.232, 1.722, 14.678], [1.052, 5.858, 14.672], [6.073, 4.044, 14.765], [1.883, 8.21, 14.656], [5.842, 6.514, 14.714], [1.684, 2.278, 14.762], [7.684, 1.498, 14.642], [3.534, 5.69, 14.683], [0.179, 7.998, 16.383], [4.328, 3.797, 16.403], [7.927, 3.18, 16.405], [3.747, 7.371, 16.399], [7.71, 5.656, 16.408], [3.512, 1.458, 16.386], [6.097, 8.234, 16.419], [1.905, 4.055, 16.416], [5.208, 1.708, 18.145], [1.05, 5.891, 18.138], [6.078, 4.04, 18.069], [1.901, 8.223, 18.085], [5.854, 6.479, 18.1], [1.677, 2.302, 18.104], [7.685, 1.492, 18.138], [3.513, 5.665, 18.121], [0.216, 7.983, 19.836], [4.382, 3.81, 19.823], [7.917, 3.225, 19.811], [3.743, 7.391, 19.811], [7.672, 5.648, 19.861], [3.498, 1.467, 19.892], [6.094, 8.203, 19.78], [1.913, 4.034, 19.778]]}}], "notes_on_the_results": {"notes": ["at electron barriers under 0.19 eV the Fermi level is inside r²SCAN's own conduction band, whose electrons may hold the barrier up", "the search could add or remove atoms at the chemical potentials given, as if from a reservoir, and the interface energy includes what that gained; had the two crystals been their only source, with pure elements left over or the alloy's proportions shifted, the same cells would give 1.10 J/m², or less if those elements reacted in turn", "along (001) this ordered alloy is a stack of pure planes, and the search tried only three of each face's four endings, so which parent compound's layer meets the contact, and a surplus of up to a plane, may come from that limit or from only a slight preference"]}, "run_times": ["structure search with the learned potential PET-MAD, 4 runs (128 to 215 atoms): 718 to 1,708 s each on 16 vCPUs (AMD EPYC).", "r²SCAN relaxation in our DFT code, 3 runs (196 to 215 atoms): 137 to 472 s each on 60 vCPUs (AMD EPYC, Intel Xeon).", "r²SCAN single point in our DFT code (196 atoms): 357 s on 60 vCPUs (AMD EPYC).", "r²SCAN single point in our DFT code, 2 runs (214 to 215 atoms): 184 to 199 s each on 60 vCPUs (AMD EPYC, Intel Xeon).", "r²SCAN relaxation in our DFT code (128 atoms): 118 s on 16 vCPUs (AMD EPYC).", "r²SCAN single point in our DFT code (128 atoms): 214 s on 16 vCPUs (AMD EPYC)."]}